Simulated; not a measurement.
{"formula": "CuGaGeTe4", "space_group": "I-4", "property": "large polarons", "method": {"name": "r²SCAN+rVV10, by Fröhlich's model and Feynman's solution of it, from the band masses, the Born charges and the vibrations at Γ, with the response to a field in r²SCAN", "program": "dft", "known_error": "In our tests on six simple semiconductors and halides, the electrons' coupling lay within 20% of the value that follows from measurements in five (listed by Devreese, arXiv:cond-mat/0004497) and was half of it in CuCl (whose measured phonon we took from memory), and holes, edges of d or f bands and compounds of Pb, Bi or Po weren't tested."}, "notes": ["Spin–orbit coupling is left out. Where an edge is made of the levels of Te, other than s levels, it can change that carrier's mass severalfold, and the other values change with the mass.", "Masses are in electron masses, at the polar phonons' energy from each band edge, and α is the Fröhlich coupling. The model leaves out short-range forces, which can trap a carrier whatever its α.", "Here k is in the reciprocal vectors of the cell that is given.", "The remaining notes are on the crystal's structure and ground state.", "r²SCAN+rVV10 puts Cu's and Ag's filled d levels too high, so such a compound's gap is typically 0.6 to 1.1 eV too narrow, and can close.", "With spin–orbit coupling a gap in r²SCAN+rVV10 is usually too narrow, so it needn't be nearer the real one than the gap without."], "caution": "Some of these results are doubtful; see the notes after them.", "structure": {"cell": {"a": 5.891, "c": 11.668}, "sites": [["Cu", "2a", 0, 0, 0], ["Ga", "2c", 0, 0.5, 0.25], ["Ge", "2b", 0, 0, 0.5], ["Te", "8g", 0.2271, 0.2667, 0.868]], "relaxed_in": "r²SCAN+rVV10", "starting_structure": "a calculated one, made by putting other elements into a structure from the Materials Project or the Crystallography Open Database and relaxing it with the learned potential PET-OMat"}, "values": {"electron_frohlich_coupling": 0.176, "electron_polaron_binding_meV": 3.6, "electron_polaron_mass_m_e": 0.42, "hole_frohlich_coupling": 0.162, "hole_polaron_binding_meV": 3.3, "hole_polaron_mass_m_e": 0.32, "mean_longitudinal_polar_phonon_meV": 20}, "ground_state": {"method": "r²SCAN+rVV10", "program": "dft", "energy_above_hull_meV_per_atom": 0, "magnetic_order": "none"}, "notes_on_the_results": {"notes": ["ε∞ is 12.98 and ε₀ is 15.0, and 1/ε∞ − 1/ε₀, as a mean over directions, is 0.0104. The longitudinal polar modes that screen most lie between 10 and 29 meV.", "Electrons, at the zone-boundary point k = (0, 0, 1): the conductivity mass is 0.41, and α uses ⟨√m⟩² = 0.41. Summed over the polar modes, α is 0.18, and with a mean phonon of 20 meV the length √(ħ/2mω) is 21.2 Å. The polaron is bound by 3.6 meV, and its mass is 0.42.", "Holes, at Γ: the conductivity mass is 0.31, and α uses ⟨√m⟩² = 0.35, over 2 bands. Summed over the polar modes, α is 0.16, and with a mean phonon of 20 meV the length √(ħ/2mω) is 23.2 Å. The polaron is bound by 3.3 meV, and its mass is 0.32. By direction and band, the masses run from about 0.079 to 1.9 or more, so one mass stands for them only roughly.", "With so narrow a calculated gap, ε∞ and a light band's mass can be far off, and the polarons' values with them.", "Spin–orbit coupling more than halves the gap in r²SCAN+rVV10, so these values, which leave it out, may be far off."]}, "run_times": {"this_property": ["r²SCAN+rVV10 finite-difference Γ-point phonons with their ground state (7 atoms, 200 k-points): 97 s on 16 vCPUs (AMD EPYC).", "r²SCAN DFPT permittivity and Born charges with their ground state (7 atoms, 200 k-points, 600-point k-mesh for the density and further k-points of its own for the field's response): 9.3 min on 4 vCPUs (Intel Xeon 6975P-C).", "r²SCAN+rVV10 single point with band energies, 2 runs (7 atoms, 128 k-points, bands at 49 k-points): 17 s each on 4 vCPUs (Intel Xeon).", "Together these used 66 vCPU-minutes."]}}